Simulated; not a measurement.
{"formula": "Tl2SrCeS4", "space_group": "P2/m", "property": "effective masses", "method": {"name": "r²SCAN+rVV10 without spin–orbit coupling or phonons, as the bare bands' conductivity masses, averaged over each edge's carriers at 300 K", "program": "The DFT code and BoltzTraP2 26.3.1"}, "notes": ["A carrier's mass is the harmonic mean over directions.", "The distance to the next band is the least at one k-point, among the states within 0.1 eV of the edge.", "Spin–orbit coupling on its heavy atoms can change the masses markedly.", "Values are capped at 50 mₑ. A heavier mass is only rough, and the interpolation's noise can make it far too light.", "Coordinates of k are in the reciprocal axes of the conventional cell.", "The remaining notes are on the crystal's structure and ground state.", "r²SCAN leaves the 4f electron of trivalent Ce at the Fermi level, which can make an insulator a metal. A partly filled 4f shell has several states in r²SCAN, and a calculation can end in one that is up to 0.1 eV per atom above the lowest.", "With spin–orbit coupling a gap in r²SCAN+rVV10 is usually too narrow, so it needn't be nearer the real one than the gap without."], "caution": "Some of these results are doubtful; see the notes after them.", "values": {"electron_mass_mₑ": 13, "electron_masses_by_direction_mₑ": {"along b": 6.1, "along [101]": 15, "at 4° from [10−1]": "over 50"}, "electron_density_of_states_mass_mₑ": 14, "effective_density_of_conduction_states_at_300_K_per_cm3": 1.3e+21, "conduction_bottom_at": "zone-boundary point k = (0, 0.5, 0)", "distance_to_the_next_conduction_band_eV": 0.0, "hole_mass_mₑ": 0.68, "hole_masses_by_direction_mₑ": {"at 2° from the normal to the ab plane": 0.41, "along b": 0.76, "at 2° from a": 1.6}, "hole_density_of_states_mass_mₑ": 0.77, "effective_density_of_valence_states_at_300_K_per_cm3": 1.7e+19, "valence_top_at": "zone-boundary point k = (0, 0, 0.5)", "distance_to_the_next_valence_band_eV": 0.72}, "structure": {"cell": {"a": 7.227, "b": 4.188, "c": 7.719, "beta": 108.15}, "sites": [["Tl", "1a", 0, 0, 0], ["Tl", "1e", 0.5, 0.5, 0], ["Sr", "1f", 0, 0.5, 0.5], ["Ce", "1g", 0.5, 0, 0.5], ["S", "2m", 0.263, 0, 0.7082], ["S", "2n", 0.2841, 0.5, 0.2949]], "relaxed_in": "r²SCAN+rVV10", "starting_structure": "a calculated one from the Alexandria database"}, "ground_state": {"method": "r²SCAN+rVV10", "program": "dft", "energy_above_hull_meV_per_atom": 38, "magnetic_order": "none"}, "notes_on_the_results": {"notes": ["Electrons, whose edge lies at the zone-boundary point k = (0, 0.5, 0): 6.10 mₑ along b, 15.2 along [101] and 530 at 4° from [10−1], with a harmonic mean of 13.0. Their density-of-states mass, with all bands and valleys, is 14.1 mₑ. At the edge's own wavevector, the next band lies 0.05 eV higher. Among the states within 0.1 eV of the edge, that vertical distance falls to zero.", "The gap of these bands, 0.41 eV, is well under HSE06's with spin–orbit coupling, 0.93, so their edges may be other states than the real ones, or have other shapes.", "The conduction band may be cerium's 4f, which r²SCAN misplaces.", "A check of the slopes at some points suggests that the interpolation makes the electrons about 7% too light.", "The remaining notes are on the crystal's structure and ground state.", "In r²SCAN+rVV10, a gap as narrow as this crystal's is often half the real one, or less.", "Its Ce comes out tetravalent, with no moment, which is doubtful in a compound without N, O, F or Cl: in our tests Ce was trivalent in all 30 such compounds that had a gap and a measured structure, though most of their formulas ask for that. So the real crystal, if it exists, may have moments on Ce, and then a narrower gap or none, whatever the method's usual error."], "on_the_method": {"known_error": "We have no test on bands as narrow as its electrons', whose masses depend strongly on the functional, and whose real carriers often hop as small polarons."}}, "run_times": {"this_property": ["r²SCAN+rVV10 single point with band energies, 5 runs (8 atoms, 96 k-points): from 9 s (bands at 75 k-points) to 16 s (bands at 320 k-points) on 16 vCPUs (Intel Xeon), summing to 63 s.", "BoltzTraP2, band interpolation and Boltzmann transport (8 atoms, 8 bands, 591 irreducible k-points): 7 s on 4 vCPUs (AMD EPYC).", "Together these used 17 vCPU-minutes."]}}